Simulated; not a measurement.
{"formula": "K2BaNpO5", "space_group": "Immm", "property": "magnetic ground state among collinear orders", "method": {"name": "r²SCAN", "program": "dft", "known_error": "On compounds of Ce, Yb and the actinides in our tests, it told rightly whether a magnet has a net moment or is an antiferromagnet in 29 of 41, and gave moments to 30 of 43 that have no magnetic order."}, "notes": ["The moments are spins alone, and a site's is that within a sphere whose radius is about 0.4 of its atom's shortest bond.", "A label such as O2 counts that element's sites, in the structure's order.", "The values with spin–orbit coupling rest on a further run, with no atom moved and the spins started along c. All the others leave it out. A small change in an actinide's spin doesn't show that the coupling matters little.", "A partly filled 5f shell has several states in r²SCAN, and a calculation can end in one that is up to 0.1 eV per atom above the lowest, with another gap and another ranking of the magnetic orders.", "The moments on neptunium are the spins alone, without the orbital moment, which opposes the spin and is usually as large or larger. The real moments on neptunium, and their order, may be quite different, or they may vanish.", "r²SCAN puts the filled 5f levels of neptunium too high and the empty ones too low, so the real gap may be much wider than r²SCAN's, as it was by 1.5 to 2 eV in our tests of three dioxides.", "With spin–orbit coupling a gap in r²SCAN is usually too narrow, so it needn't be nearer the real one than the gap without."], "caution": "Some of these results are doubtful; see the notes after them.", "values": {"magnetic_order": "antiferromagnetic", "kind_of_order_is_decided_in_this_method": true, "net_moment_μB_per_formula_unit": 0.0, "site_moments_μB": {"Np": [0.99, -0.99], "O2": [0.05, -0.05]}, "with_spin_orbit": {"sizes_of_spin_moments_μB": {"Np": 0.93}}, "without_it_on_the_same_k_points": {"sizes_of_spin_moments_μB": {"Np": 0.99}}, "list_of_orders": [{"order": "the ground state's order (spins opposed in all of the Np–Np pairs at 4.26 Å, all at 6.05 Å, half at 7.35 Å and none at 7.40 Å)", "energy_meV_per_magnetic_atom": -6.0}, {"order": "spins opposed in all of the Np–Np pairs at 4.26 Å, none at 6.05 Å, half at 7.35 Å and all at 7.40 Å", "energy_meV_per_magnetic_atom": -5.7}, {"order": "spins opposed in none of the Np–Np pairs at 4.26 Å, all at 6.05 Å, half at 7.35 Å and all at 7.40 Å", "energy_meV_per_magnetic_atom": -0.2}, {"order": "spins opposed in none of the Np–Np pairs at 4.26 Å, none at 6.05 Å, all at 7.35 Å and none at 7.40 Å", "energy_meV_per_magnetic_atom": 0.0}, {"order": "parallel spins", "energy_meV_per_magnetic_atom": 0}]}, "structure": {"cell": {"a": 4.262, "b": 6.047, "c": 12.705}, "sites": [["K", "4i", 0, 0, 0.2796], ["Ba", "2b", 0, 0.5, 0.5], ["Np", "2d", 0.5, 0, 0.5], ["O", "2c", 0.5, 0.5, 0], ["O", "8l", 0, 0.2593, 0.1103]], "relaxed_in": "r²SCAN", "starting_structure": "a calculated one from the Alexandria database"}, "ground_state": {"method": "r²SCAN", "program": "dft", "energy_above_hull_meV_per_atom": 11}, "notes_on_the_results": {"notes": ["By their coarse meshes of k-points, the list's energies can be several meV off.", "Spins are opposed in all of the Np–Np pairs at 4.26 Å and in all at 6.05 Å. The spins form alternating (110) layers, 3.5 Å apart. The pairs that O bridges at over 140° are Np–O–Np at 4.26 Å (180°), all opposed.", "This is the lowest state found from six collinear starts. The list's distances and energies, per Np, are from rougher runs with fewer k-points, on the structure relaxed from parallel spins. With the full k-points, and relaxed only where that promised a gain, this state lies 5.9 meV per Np below parallel spins. Relaxing this order promised next to no gain, so its structure is the one to which the parallel start relaxed. The list leaves out the state without moments, which lies at +639."]}}